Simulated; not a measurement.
{"formula": "Cs3AsCl6", "space_group": "P2_1/c", "property": "band gap", "method": {"name": "HSE06, without phonons or spin–orbit coupling, but for the values that name the coupling", "program": "dft"}, "notes": ["The change that spin–orbit coupling makes to the gap is from HSE06 made self-consistent with it.", "Coordinates of k are in the reciprocal axes of the conventional cell."], "caution": "The crystal's structure or ground state is in some doubt; see the notes after the results.", "values": {"band_gap_eV": 4.4, "gap_type": "indirect, but nearly direct", "valence_top_at": "zone-boundary point k = (0, 0.5, 0.5)", "conduction_bottom_at": "zone-boundary point k = (0.5, 0, −1)", "least_direct_gap_eV": 4.43, "least_direct_gap_at": "zone-boundary point k = (0, 0.5, 0.5)", "band_gap_with_spin_orbit_eV": 4.3, "least_direct_gap_with_spin_orbit_eV": 4.33}, "structure": {"cell": {"a": 7.522, "b": 8.292, "c": 13.58, "beta": 123.99}, "sites": [["Cs", "2a", 0, 0, 0], ["Cs", "4e", 0.2823, 0.0742, 0.7532], ["As", "2d", 0.5, 0, 0.5], ["Cl", "4e", 0.2035, 0.0251, 0.2855], ["Cl", "4e", 0.2546, 0.6541, 0.0358], ["Cl", "4e", 0.3947, 0.2371, 0.0459]], "relaxed_in": "r²SCAN+rVV10", "starting_structure": "a calculated one from the Alexandria database"}, "ground_state": {"method": "r²SCAN+rVV10", "program": "dft", "energy_above_hull_meV_per_atom": 64, "band_gap_eV": 3.77, "magnetic_order": "none"}, "notes_on_the_results": {"notes": ["The remaining notes are on the crystal's structure and ground state.", "Learned potentials relaxed some other structures of this formula and put them higher, and DFT didn't calculate them, so one may still be lower."], "on_the_method": {"known_error": "In our tests on ten ionic halides to which it gave 4 to 6 eV, HSE06 was 1.1 to 2.6 eV narrower than the measured band gap."}}, "run_times": {"this_property": ["HSE06 single point with band energies (20 atoms, 8 k-points, bands at 5 k-points): 52 s on 16 vCPUs (Intel Xeon).", "r²SCAN+SOC single point with band energies (20 atoms, 12 k-points, with a search for the band edges over many further k-points): 32 s on 16 vCPUs (Intel Xeon).", "HSE06+SOC single point with band energies (20 atoms, 8 k-points, bands at 2 k-points): 2.3 min on 32 vCPUs (Intel Xeon).", "r²SCAN single point (20 atoms, 18 k-points): 6 s on 4 vCPUs (AMD EPYC).", "r²SCAN single point (20 atoms, 60 k-points): 11 s on 16 vCPUs (Intel Xeon).", "r²SCAN single point with band energies, 2 runs (20 atoms, 18 k-points): 17 s (bands at 34 k-points) and 24 s (bands at 57 k-points) on 16 vCPUs (Intel Xeon).", "Together these used 1.8 vCPU-hours."]}}